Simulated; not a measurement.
{"formula": "Ag2PbSiS4", "space_group": "I222", "property": "relaxed structure and formation energy", "method": {"name": "r²SCAN", "program": "dft", "known_error": "On compounds other than oxides and halides in our tests, it missed measured formation enthalpies by 0.06 eV per atom and volumes by 1.6% on average. Its competing phases and elements may have used any of our builds. Put on one zero, their energies agreed within 0.13 meV per atom in nine of ten, but about one magnetic run in fifty ended in another state."}, "notes": ["A learned potential took the relaxation's first steps, and DFT finished it. No distortion of lower symmetry was looked for, except any that an order of spins or orbitals brings, so the crystal may be unstable against one.", "The values with spin–orbit coupling rest on a further run, with no atom moved. All the others leave it out. In our tests on four compounds of Pb, formation energies lay 0.12 eV per atom below measured enthalpies on average without the coupling, and 0.03 below with it.", "The hull is built from a list of measured and predicted phases of these elements, in the same method. Most of those were relaxed by a learned potential and then loosely by DFT, which in a few left the potential's cell as it was.", "In our tests the cohesive energies of 22 transition metals missed by 0.4 eV per atom on average, and a compound carries its elements' errors in proportion.", "Without spin–orbit coupling, which lowers free atoms of Tl, Pb, Bi and Po, the cohesive energy is too high.", "The formation energy is relative to fcc Ag, fcc Pb, diamond Si and orthorhombic S₈.", "Its two gaps alone don't show whether spin–orbit coupling has inverted the bands.", "r²SCAN puts Cu's and Ag's filled d levels too high, so such a compound's gap is typically 0.6 to 1.1 eV too narrow, and can close.", "With spin–orbit coupling a gap in r²SCAN is usually too narrow, unless the bands are inverted, so it needn't be nearer the real one than the gap without."], "values": {"formation_energy_eV_per_atom": -0.53, "energy_above_hull_meV_per_atom": 11, "cohesive_energy_eV_per_atom": 3.66, "band_gap_eV": 0.86, "gap_is_direct": false, "least_direct_gap_eV": 1.15, "density_g_per_cm3": 5.49, "volume_Å3_per_atom": 21.91, "magnetic_order": "none", "formation_energy_with_spin_orbit_eV_per_atom": -0.494, "band_gap_with_spin_orbit_eV": 0.11, "least_direct_gap_with_spin_orbit_eV": 0.28, "dimensions_of_bonding": 3, "is_polar": false, "nearest_neighbours_Å": {"Si–S": 2.13, "Ag–S": 2.51, "Pb–S": 3.07}, "neighbours": {"Ag": "4 S (2 at 2.51 and 2 at 2.72 Å) and 1 Ag at 3.02 Å [AgS₄, with angles of 92, 93, 136 and 167°]", "Pb": "8 S (4 at 3.07 and 4 at 3.32 Å) [PbS₈ triangular dodecahedron]", "Si": "4 S at 2.13 Å [SiS₄ tetrahedron]", "S": "1 Si at 2.13 Å, 2 Ag at 2.51 and 2.72 Å and 2 Pb at 3.07 and 3.32 Å"}, "shortest_distances_of_other_pairs_Å": {"Ag–Si": 3.71, "Pb–Si": 3.74, "Ag–Pb": 3.77}, "lowest_mixture_of_other_formulas": [{"formula": "Pb2SiS4", "space_group": "P2_1/c", "share_of_atoms": 0.438, "formation_energy_eV_per_atom": -0.755, "structure_is_by_analogy": true}, {"formula": "Ag10Si3S11", "space_group": "P-1", "share_of_atoms": 0.429, "formation_energy_eV_per_atom": -0.4, "structure_is_from": "the Materials Project"}, {"formula": "Ag8SiS6", "space_group": "Pna2_1", "share_of_atoms": 0.134, "formation_energy_eV_per_atom": -0.295, "structure_is_from": "the Materials Project"}], "energy_above_that_mixture_meV_per_atom": 11}, "measured": ["Measured on Ag2PbSiS4 (orthorhombic): band gap 1.87 eV."], "structure": {"cell": {"a": 6.786, "b": 6.902, "c": 7.484}, "sites": [["Ag", "4i", 0, 0, 0.2983], ["Pb", "2b", 0.5, 0, 0], ["Si", "2d", 0, 0.5, 0], ["S", "8k", 0.1814, 0.3196, 0.8371]], "relaxed_in": "r²SCAN", "before_relaxation": {"source": "a calculated one, made by putting other elements into a structure from the Materials Project or the Crystallography Open Database and relaxing it with the learned potential PET-OMat", "space_group": "I222", "cell": {"a": 6.808, "b": 6.829, "c": 7.663}, "sites": [["Ag", "4i", 0, 0, 0.3033], ["Pb", "2b", 0.5, 0, 0], ["Si", "2d", 0, 0.5, 0], ["S", "8k", 0.1824, 0.3181, 0.839]]}}, "notes_on_the_results": {"notes": ["Through its 4 S, Ag shares edges with 4 Pb, and corners with 4 Ag (Ag–S–Ag 138°) and 4 Si. Through its 8 S, Pb shares edges with 8 Ag and 2 Si, and corners with 8 Pb and 4 Si. Through its 4 S, Si shares edges with 2 Pb, and corners with 8 Ag and 4 Pb.", "Another structure of this formula, one from OQMD in space group Ama2, lies 9 meV per atom below the crystal. That structure has a formation energy of −0.539 eV per atom and 22.1 Å³ per atom, and is listed with 16 atoms in its primitive cell. On its own mesh of k-points, that structure's gap is 1.8 eV in r²SCAN.", "No moments survive from a start with parallel spins.", "The band gap is indirect, from the zone-boundary point k = (0, 0, 1) to a point near k = (0.26, 0.22, 0.63). The least direct gap lies at the zone-boundary point k = (0, 0, 1). Here k is in the reciprocal axes of the conventional cell."]}, "run_times": {"relaxation_and_ground_state": ["r²SCAN single point, 3 runs (8 atoms): from 7 s (4×4×4 k-mesh) to 20 s (6×6×6 k-mesh) on 4 vCPUs (Intel Xeon), summing to 45 s.", "r²SCAN relaxation (8 atoms, 108 k-points, 7 steps): 32 s on 4 vCPUs (Intel Xeon).", "r²SCAN relaxation (8 atoms, 6×6×6 k-mesh, 2 steps): 8 s on 16 vCPUs (Intel Xeon).", "r²SCAN single point with band energies (8 atoms, 5×5×5 k-mesh, bands at 154 k-points): 10 s on 16 vCPUs (Intel Xeon).", "r²SCAN single point with band energies (8 atoms, 5×5×5 k-mesh, bands at 34 k-points): 13 s on 4 vCPUs (Intel Xeon).", "r²SCAN+SOC single point with band energies (8 atoms, 4×4×4 k-mesh, bands at 11 k-points): 20 s on 4 vCPUs (Intel Xeon).", "r²SCAN+SOC single point with band energies (8 atoms, 4×4×4 k-mesh, with a search for the band edges over many further k-points): 19 s on 16 vCPUs (Intel Xeon).", "Together these used 17 vCPU-minutes."]}}